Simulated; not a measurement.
{"formula": "CdSe", "space_group": "P6_3mc", "property": "an insulator's optical gap, which is its quasiparticle gap less the exciton's binding", "method": {"name": "G₀W₀ with the Wannier–Mott model, starting from the crystal as relaxed in r²SCAN+rVV10", "program": "dft", "as_run": ["Optical gap by G₀W₀, with the Wannier–Mott model in place of the Bethe–Salpeter equation, in the DFT code, from r²SCAN's states on its structure from r²SCAN+rVV10. Spin–orbit coupling, phonons and the ions' screening are left out."], "by_quantity": ["optical gap: G₀W₀ and the Wannier–Mott model, for the lowest exciton, which may be dark or indirect; with the binding by the Wannier–Mott model"], "in_general": "The lowest singlet exciton's binding energy is taken off G₀W₀'s gap from r²SCAN, which copper can make 1 eV too low. Spin–orbit coupling, phonons and the ions' screening are left out. The result missed 45 measured optical gaps above 3 eV by 0.4 eV on average, against HSE06's 0.8. It was 0.3 eV too high in d⁰ and f⁰ oxides under 5 eV, probably partly because our basis is incomplete, and averaged 0.3 too low above 5 eV. The DFT code calculates the quasiparticle levels and solves the equation. Our own scripts extrapolate both in k-points and basis, subtract the binding from the gap, and use the Wannier–Mott formula for an exciton that is too wide.", "caveats": ["No parameter was fitted to measurement, but r²SCAN is G₀W₀'s usual start here because it came nearest to measured gaps in tests, which may have included this crystal."]}, "notes": ["Optical gap by G₀W₀, with the Wannier–Mott model in place of the Bethe–Salpeter equation, in the DFT code, from r²SCAN's states on its structure from r²SCAN+rVV10. Spin–orbit coupling, phonons and the ions' screening are left out."], "values": {"optical_gap_by_G₀W₀_and_the_Wannier–Mott_model_in_eV": "1.8 (with the binding by the Wannier–Mott model)", "energy_of_the_lowest_direct_exciton_by_G₀W₀_and_the_Wannier–Mott_model_in_eV": 1.8, "excess_of_the_least_direct_gap_over_the_band_gap_by_G₀W₀_before_the_exciton_in_eV": 0, "binding_energy_of_the_exciton_that_the_optical_gap_counts_in_eV": "0.02 (by the Wannier–Mott model)", "band_gap_by_G₀W₀_before_the_exciton_in_eV": 1.82, "is_found_to_have_a_dark_or_weak_lowest_exciton_with_no_bright_line_within_0.4_eV_(counted_as_no_if_its_brightness_isn't_calculated)": false}, "structure": {"cell": {"a": 4.317, "c": 7.041}, "sites": [["Cd", "2b", "1/3", "2/3", 0], ["Se", "2b", "1/3", "2/3", 0.3759]], "relaxed_in": "r²SCAN+rVV10", "starting_structure": "a measured one from the Crystallography Open Database"}, "notes_on_the_results": {"notes": ["Band gap by G₀W₀: 1.82 eV, direct, at Γ.", "The bands' curvature at r²SCAN's least direct gap suggests an exciton with a radius of 46 Å, too wide for the equation's k-meshes, so the equation wasn't tried. The Wannier–Mott model stands in, with r²SCAN's masses and an electronic permittivity of 6.36 by perturbation theory. It gives a binding energy of 0.02 eV. The exciton's brightness isn't calculated.", "Optical gap: 1.80 eV, with a numerical error of about 0.07 eV."], "on_the_method": {"caveats": ["The bands' curvature at r²SCAN's least direct gap suggests an exciton with a radius of 46 Å, too wide for the equation's k-meshes, so the equation wasn't tried. The Wannier–Mott model stands in, with r²SCAN's masses and an electronic permittivity of 6.36 by perturbation theory. It gives a binding energy of 0.02 eV."], "uncertainty_of_the_calculation": {"optical gap": "0.07 eV"}}}, "run_times": {"this_calculation": ["G₀W₀@r²SCAN quasiparticle energies with their ground state, 4 runs (4 atoms): from 8 s (2×2×2 k-mesh, 294 bands, 100 eV screening cutoff) to 3.2 min (100 k-points, 294 bands, 100 eV screening cutoff) on 4 vCPUs (Intel Xeon), summing to 7.0 min.", "G₀W₀@r²SCAN quasiparticle energies with their ground state, 2 runs (4 atoms): 2.6 min (144 k-points, 294 bands, 100 eV screening cutoff) and 8.2 min (2×2×2 k-mesh, 2,101 bands, 400 eV screening cutoff) on 16 vCPUs (Intel Xeon).", "r²SCAN+rVV10 single point with band energies (4 atoms, 108 k-points, bands at 21 k-points): 8 s on 4 vCPUs (Intel Xeon).", "r²SCAN single point, 2 runs (4 atoms): 3 s (108 k-points) and 7 s (486 k-points) on 4 vCPUs (Intel Xeon).", "r²SCAN single point with band energies, 3 runs (4 atoms): from 3 s (108 k-points, bands at 3 k-points) to 11 s (486 k-points, bands at 53 k-points) on 4 vCPUs (Intel Xeon), summing to 22 s.", "r²SCAN DFPT permittivity and Born charges with their ground state (4 atoms, 486 k-points, 1,568-point k-mesh for the field's response in a reduced basis, 3,240-point k-mesh for the sum of the electric susceptibility): 9.5 min on 4 vCPUs (Intel Xeon).", "Together these used 4.0 vCPU-hours."]}}